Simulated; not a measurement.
{"formula": "Cr3(PO4)4", "space_group": "Cccm", "property": "electric field gradients and quadrupole couplings", "method": {"name": "r²SCAN+U+rVV10 (U = 1 eV on Cr)", "program": "dft", "known_error": "In our tests on 74 crystals, none a known magnet or with a U, 83 quadrupole couplings lay typically 10% from the measured ones, but small ones can be far off, and in four salts with nearly degenerate d orbitals Fe's Mössbauer splittings were mostly 1.6 to 3 times too large."}, "notes": ["The gradients are for atoms at rest. Vzz is the tensor's principal value of largest size. A coupling is the size of eQVzz/h, for the isotope's tabulated quadrupole moment Q (Stone, IAEA, INDC(NDS)-0833, 2021). A site's number counts its element's sites in the structure's order.", "The gradients are those of the magnetic state, whose order, uneven filling of the orbitals or slight distortion can give a site a gradient or an asymmetry that the structure's symmetry forbids. Where it makes a site's atoms differ, the largest is given. An NQR line leaves out the hyperfine field of that order, which would split it.", "The remaining notes are on the crystal's structure and ground state.", "r²SCAN+U+rVV10 can choose the wrong magnetic order, or give one to a crystal that really has none."], "caution": "Some of these results are doubtful; see the notes after them.", "values": {"sites": {"Cr1": {"Vzz_1e21_V_per_m2": -5.84, "asymmetry": 0.02, "isotope": "53Cr", "quadrupole_coupling_size_MHz": 21.2, "highest_NQR_line_MHz": 10.6}, "Cr2": {"Vzz_1e21_V_per_m2": -4.36, "asymmetry": 0.56, "isotope": "53Cr", "quadrupole_coupling_size_MHz": 15.8, "highest_NQR_line_MHz": 8.31}, "P1": {"Vzz_1e21_V_per_m2": -4.49, "asymmetry": 0.74}, "P2": {"Vzz_1e21_V_per_m2": -5.44, "asymmetry": 0.03}, "O1": {"Vzz_1e21_V_per_m2": 8.65, "asymmetry": 0.28, "Vzz_axis": "at 16° to its shortest bond (to P)", "isotope": "17O", "quadrupole_coupling_size_MHz": 5.35, "highest_NQR_line_MHz": 1.58}, "O2": {"Vzz_1e21_V_per_m2": -7.84, "asymmetry": 0.2, "Vzz_axis": "at 90° to its shortest bond (to P)", "isotope": "17O", "quadrupole_coupling_size_MHz": 4.85, "highest_NQR_line_MHz": 1.44}, "O3": {"Vzz_1e21_V_per_m2": 7.55, "asymmetry": 0.86, "Vzz_axis": "at 22° to its shortest bond (to P)", "isotope": "17O", "quadrupole_coupling_size_MHz": 4.67, "highest_NQR_line_MHz": 1.26}, "O4": {"Vzz_1e21_V_per_m2": -8.96, "asymmetry": 0.79, "Vzz_axis": "at 83° to its shortest bond (to P)", "isotope": "17O", "quadrupole_coupling_size_MHz": 5.55, "highest_NQR_line_MHz": 1.52}, "O5": {"Vzz_1e21_V_per_m2": 10.4, "asymmetry": 0.12, "Vzz_axis": "at 12° to its shortest bond (to P)", "isotope": "17O", "quadrupole_coupling_size_MHz": 6.42, "highest_NQR_line_MHz": 1.92}}}, "structure": {"cell": {"a": 6.266, "b": 18.852, "c": 10.541}, "sites": [["Cr", "4e", 0.25, 0.25, 0], ["Cr", "8h", 0, 0.1537, 0.25], ["P", "8h", 0, 0.2987, 0.25], ["P", "8l", 0.1643, 0.0863, 0], ["O", "8l", 0.1886, 0.3486, 0], ["O", "8l", 0.234, 0.4848, 0], ["O", "16m", 0.0137, 0.0937, 0.1173], ["O", "16m", 0.0358, 0.2415, 0.1406], ["O", "16m", 0.1942, 0.3431, 0.2746]], "relaxed_in": "r²SCAN+U+rVV10 (U = 1 eV on Cr)", "starting_structure": "a calculated one from the Alexandria database"}, "ground_state": {"method": "r²SCAN+U+rVV10", "program": "dft", "energy_above_hull_meV_per_atom": 141, "magnetic_order": "ferromagnetic", "kind_of_order_is_decided_in_this_method": false}, "notes_on_the_results": {"notes": ["By Löwdin's projections, O1's p orbital along the axis of Vzz holds 1.55 electrons, and the two across it 1.76 each on average; O4's p orbital along the axis of Vzz holds 1.82 electrons, and the two across it 1.62 each on average; O5's p orbital along the axis of Vzz holds 1.53 electrons, and the two across it 1.76 each on average. These counts move charge from anions to cations, so they compare only between sites with like neighbours, and to about 0.03 electron. In our tests such counts followed large changes of a gradient, but not always those of about 10%.", "At Cr1, Cr2, P1 and P2, a coarser mesh of k-points may change the gradient by up to a quarter, or by 0.04 × 10²¹ V/m² where it is small.", "Where the asymmetry is near 1, Vzz's sign and axis say little.", "The remaining notes are on the crystal's structure and ground state.", "The crystal's relaxation began in space group C2/c with 46 atoms in the primitive cell, and ended within 0.03 Å of the higher symmetry of space group Cccm.", "The magnetic order is undecided, since the lowest states are too close to rank with confidence.", "The electrons with a U may settle in several states, and this is the lowest that a search found in this cell.", "The ground state's Fermi level lies about 0.9 eV below a gap of about 1.7 eV, with 6 holes between them for every 46 atoms.", "The crystal comes out as a metal with its U, which suits insulators: a U favours moments, and an order of charges or orbitals that would open a gap can be missed."]}, "run_times": {"this_property": ["r²SCAN+U+rVV10 single point with electric field gradients, 2 runs (46 atoms, spin-polarised): 1.9 min (162 k-points) and 2.6 min (96 k-points) on 16 vCPUs.", "r²SCAN+U+rVV10 single point (46 atoms, 144 k-points, spin-polarised): 2.2 min on 16 vCPUs (AMD EPYC).", "Together these used 1.8 vCPU-hours."]}}